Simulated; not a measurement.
{"formula": "Sr2La2MgRu3O12", "space_group": "P2_1/c", "property": "magnetic ground state among collinear orders", "method": {"name": "r²SCAN", "program": "dft", "known_error": "On oxides and halides that come out as metals without a U in our tests, it told rightly whether a magnet has a net moment or is an antiferromagnet in 25 of 44, and gave moments to 32 of 38 that have no magnetic order. Its competing phases and elements may have used any of our builds. Put on one zero, their energies agreed within 0.13 meV per atom in nine of ten, but about one magnetic run in fifty ended in another state."}, "notes": ["The moments are spins alone, and a site's is that within a sphere whose radius is about 0.4 of its atom's shortest bond. That holds only a third to three quarters of a 4d or 5d ion's spin.", "A label such as Ru1 counts that element's sites, in the structure's order.", "Without a U, r²SCAN can turn an insulating oxide or halide with moments into a metal.", "r²SCAN can give a metal moments that are too large, or that the real one lacks, and can choose the wrong order."], "caution": "Some of these results are doubtful; see the notes after them.", "structure": {"cell": {"a": 15.864, "b": 5.547, "c": 5.557, "beta": 90.22}, "sites": [["Sr", "4e", 0.3764, 0.0043, 0.4706], ["La", "4e", 0.1163, 0.5076, 0.0321], ["Mg", "2a", 0, 0, 0], ["Ru", "2b", 0.5, 0, 0], ["Ru", "4e", 0.2517, 0.0046, 0.9974], ["O", "4e", 0.0154, 0.7009, 0.7999], ["O", "4e", 0.1301, 0.0662, 0.9871], ["O", "4e", 0.2303, 0.7163, 0.7813], ["O", "4e", 0.2674, 0.2154, 0.7141], ["O", "4e", 0.3767, 0.5598, 0.5051], ["O", "4e", 0.4841, 0.2196, 0.7196]], "relaxed_in": "r²SCAN", "starting_structure": "a calculated one from the Alexandria database"}, "values": {"magnetic_order": "ferromagnetic", "kind_of_order_is_decided_in_this_method": false, "net_moment_μB_per_formula_unit": 6.0, "magnetisation_T": 0.29, "site_moments_μB": {"Ru1": 1.14, "Ru2": 1.1, "O2": 0.07, "O3": 0.12, "O4": 0.18, "O5": 0.19, "O6": 0.16}, "spin_polarisation_at_fermi_level_percent": -100, "whole_band_gap_of_the_insulating_spin_eV": 0.96, "list_of_orders": [{"order": "parallel spins", "energy_meV_per_magnetic_atom": 0}, {"order": "spins opposed in none of the Ru2–Ru2 pairs at 3.89 Å, none of the Ru1–Ru1 pairs at 3.93 Å, none of the Ru1–Ru2 pairs at 3.94 Å and all of the Ru2–Ru2 pairs at 7.98 Å", "energy_meV_per_magnetic_atom": 0.0}, {"order": "spins opposed in none of the Ru2–Ru2 pairs at 3.89 Å, none of the Ru1–Ru1 pairs at 3.93 Å, half of the Ru1–Ru2 pairs at 3.94 Å and all of the Ru2–Ru2 pairs at 7.98 Å", "energy_meV_per_magnetic_atom": 34}, {"order": "spins opposed in all of the Ru2–Ru2 pairs at 3.89 Å, all of the Ru1–Ru1 pairs at 3.93 Å, all of the Ru1–Ru2 pairs at 3.94 Å and none of the Ru2–Ru2 pairs at 7.98 Å", "energy_meV_per_magnetic_atom": 165}]}, "ground_state": {"method": "r²SCAN", "program": "dft", "energy_above_hull_meV_per_atom": 20}, "notes_on_the_results": {"notes": ["By their coarse meshes of k-points, the list's energies can be several meV off.", "The polarisation is averaged over about 0.1 eV, and is negative since it favours the minority spin.", "Another structure of this formula, one from the Materials Project in space group P1, lies 16 meV per atom below the crystal.", "The magnetic order is undecided, since the lowest states are too close to rank with confidence. One of them has opposed spins and no net moment, and the values are for another. The pairs that O bridges at over 140° are Ru–O–Ru at 3.89 to 3.96 Å (155 to 160°).", "This is the lowest state found from 22 collinear starts. The list's distances and energies, per Ru, are from rougher runs with fewer k-points, on the structure relaxed from parallel spins. With the two compared states relaxed and with the full k-points, the best other state lies within 0.1 meV per Ru of it. The list leaves out further states, from +55 up.", "It is a half-metal, with its gap in the majority spin.", "The ground state leaves out spin–orbit coupling, which is strong on Ru, and can change or remove the moments, and with them the order and any gap."]}}